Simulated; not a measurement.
{"formula": "Cu2Zn(PO4)(OH)3·2H2O", "space_group": "P2_1/c", "property": "refractive index and optical absorption", "method": {"name": "r²SCAN by independent particles, moved to HSE06's gap, without excitons, local fields, phonons or spin–orbit coupling", "program": "dft", "known_error": "We have no test on magnets, and in our tests on 54 other crystals with direct gaps over 1.2 eV, it missed the refractive index measured below the gap by 3% on average."}, "notes": ["The onsets share the error of HSE06's gap. In our tests on nine magnetic oxides of copper, HSE06's gap was always wider than the measured one, by 1.4 eV on average.", "Coordinates of k are in the reciprocal axes of the conventional cell.", "The remaining notes are on the crystal's structure and ground state.", "r²SCAN can choose the wrong magnetic order, or give one to a crystal that really has none."], "caution": "Some of these results are doubtful; see the notes after them.", "values": {"refractive_index_at_long_wavelengths": 1.63, "electronic_permittivity": 2.65, "refractive_index_at_589_nm": 1.65, "refractive_index_at_589_nm_by_polarisation": {"at 45° from a": 1.62, "along b": 1.64, "at 33° from c": 1.68}, "birefringence_at_long_wavelengths": 0.056, "birefringence_at_589_nm": 0.062, "abbe_number": 49, "onset_of_direct_absorption_at_1_per_μm_eV": 4.61, "onset_above_band_gap_eV": 0.4, "onset_of_direct_absorption_at_10_per_μm_eV": 4.89, "direct_absorption_at_589_nm_per_μm": 0, "efficiency_of_an_ideal_solar_cell_0.5_μm_thick_by_direct_absorption_percent": 0.0}, "structure": {"cell": {"a": 7.467, "b": 10.172, "c": 9.751, "beta": 102.24}, "sites": [["Cu", "4e", 0.0065, 0.0694, 0.3655], ["Cu", "4e", 0.0436, 0.2486, 0.6401], ["Zn", "4e", 0.4322, 0.075, 0.2881], ["H", "4e", 0.136, 0.0173, 0.1527], ["H", "4e", 0.1604, 0.6795, 0.6191], ["H", "4e", 0.1871, 0.1417, 0.8971], ["H", "4e", 0.2286, 0.6125, 0.9823], ["H", "4e", 0.2442, 0.6876, 0.2871], ["H", "4e", 0.2732, 0.6152, 0.5175], ["H", "4e", 0.3031, 0.0948, 0.7907], ["P", "4e", 0.439, 0.2034, 0.5838], ["O", "4e", 0.0966, 0.5939, 0.9639], ["O", "4e", 0.1225, 0.7157, 0.2362], ["O", "4e", 0.1546, 0.6136, 0.5425], ["O", "4e", 0.1647, 0.0846, 0.2276], ["O", "4e", 0.179, 0.0937, 0.8095], ["O", "4e", 0.2299, 0.2178, 0.5276], ["O", "4e", 0.4678, 0.6581, 0.0345], ["O", "4e", 0.4781, 0.1034, 0.7054], ["O", "4e", 0.4773, 0.6624, 0.3626]], "relaxed_in": "r²SCAN", "starting_structure": "a calculated one from the Materials Project"}, "ground_state": {"method": "r²SCAN", "program": "dft", "energy_above_hull_meV_per_atom": 8, "magnetic_order": "antiferromagnetic"}, "notes_on_the_results": {"notes": ["Every transition is moved up by 2.83 eV, which makes the least direct gap 4.24 eV, as in HSE06. The band gap in HSE06 is 4.21 eV, and without phonons nothing is absorbed between the two.", "The transition across r²SCAN's least direct gap, at the zone-boundary point k = (0.5, 0, 0), is forbidden or nearly so: its Kane energy 2|p|²/m is under 0.01 eV. No transition at that point up to 3.0 eV higher has a mean Kane energy of 1 eV.", "Direct absorption that is under 1 per μm, but can still matter in a thick piece, begins at the least direct gap of 4.24 eV.", "Some polarisation reaches 1 per μm at 4.31 eV, and at 4.81 eV all of them do, a spread of 0.50 eV. The first polarisation lies along b and the last nearly perpendicular to the bc plane, 90° apart. In between, the strongest absorption falls back to 0.38 per μm, at 4.47 eV.", "Up to 11 eV, the mean ε₂, smoothed by 0.1 eV, has peaks of 0.59 at 5.0 eV, 0.79 at 6.2 eV and 0.89 at 7.7 eV.", "The shift exceeds the gap that it corrects, so the strength of the absorption near the edge is uncertain. Where that absorption is strong, the index is uncertain too, even at long wavelengths. In a magnet one shift for all transitions is crude, and those within an ion's own shell, which colour many such crystals, are missing.", "The remaining notes are on the crystal's structure and ground state.", "Without a U, the gap in r²SCAN of a compound with moments on an open d shell can be several times too narrow."]}, "run_times": {"this_property": ["HSE06 single point with band energies (80 atoms, 12 k-points, bands at 6 k-points, spin-polarised): 2.3 min on 32 vCPUs (AMD EPYC).", "r²SCAN single point with independent-particle optics (80 atoms, 60 k-points, 415 bands, k·p interpolation between the k-points, spin-polarised): 5.5 min on 16 vCPUs (AMD EPYC).", "r²SCAN single point with independent-particle optics (80 atoms, 60 k-points, 1 k-point for the optics, 94 empty bands, spin-polarised): 6.7 min on 16 vCPUs (AMD EPYC).", "Together these used 4.5 vCPU-hours."]}}